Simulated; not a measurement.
{"material": "amorphous SiO₂/largely crystalline HfO₂ with an oxide layer of Pa", "family": "dipole layers between amorphous silica and largely crystalline hafnia", "design": {"dopant": "Pa", "codopant": null, "share": 50}, "added_cations_1e14_per_cm2": {"Pa": 7.26}, "method": "Learned potentials made this structure. NEP89 quenched the two films, and PET-MAD relaxed them, and then, with every mass set to 25 u, melted the middle of the stack at 5000 K, held it at 3200 K for 4.5 ps, cooled it to 1400 K in 9 ps and then to 100 K, and relaxed it. r²SCAN at 500 eV (PAW, Γ point, dipole correction) then relaxed it for up to 12 steps, towards 0.12 eV/Å. Atoms tagged 0 stayed where the potentials put them, and those tagged 2 moved as one body. The undoped stacks' and crystalline oxides' values were calculated beforehand in the DFT code, with the same PAW files. A threshold shift is the vacuum step of a blank, which is the same stack with a layer of HfO₂, less this stack's.", "check_against_measurements": "This method missed its check: for six elements, differences between mean shifts were 0.32 V off, where 0.25 was allowed and predicting no change gives 0.44. That supports a large change's direction, and not its size. The other quantities are unchecked. No measured shift was compared for Pa.", "limits": "There is no silicon channel, gate metal or fixed charge, and the layer was put at the interface by hand. The potentials have no explicit long-range electrostatics. PET-MAD's energies favour large dipoles more than r²SCAN's do, so it probably exaggerates differences between layers. The slab's free faces can set its gap. The melt's height is fixed by an assumed volume for each oxide, which the added thickness mostly repeats.", "note": "This is one small glass. Its step scatters from glass to glass by 0.6 to 1.2 V, depending on the layer, so only the mean of many is a prediction. A state's shares are as the DFT code divides it among the atoms, and another division would give other shares.", "zero_of_the_shifts": "The blank only adds HfO₂ to HfO₂, which should shift nothing, yet its vacuum step lies 0.26 ± 0.05 V from that of the stack with no layer, for an unknown cause. So the zero of these shifts is unsure by about that much, and those from the blank were mostly more negative than the measured ones.", "threshold_shift_of_all_cells_V": {"mean": -0.263, "standard_error": 0.056, "cells": 127, "mean_from_the_stack_with_no_layer": 0.001}, "r2SCAN": {"vacuum_step_hafnia_less_silica_eV": 0.719, "slab_gap_eV": 2.835, "highest_filled_state_shares": {"Si": 0.0, "O": 0.95, "Hf": 0.04, "Pa": 0.01}, "lowest_empty_state_shares": {"Si": 0.0, "O": 0.11, "Hf": 0.0, "Pa": 0.89}, "threshold_shift_V": -1.115, "largest_force_left_eV_per_angstrom": 0.237, "dopants": {"Pa": {"effective_coordination_number": 5.03, "oxygen_bond_angstrom": 2.161, "share_of_its_oxygens_on_Si": 0.19, "share_of_its_oxygens_on_Hf": 0.83}}, "Si_O_Si_bridges": 42, "oxygens_on_one_Si": 12, "O_O_bonds": 0}, "structure_from_the_learned_potentials": {"cell_angstrom": [10.5, 10.5, 31.0], "elements": "Si O O Si Si Si Si O O Si Si O Si O O O O O O Si O O Si O O O O Si O Si O Si O O O O O O Si O O O Si O Si O Si Si O Si O Si Si O O Si O O O O O O O Si O Si O O O O O O O O O O Hf O O O O O O Hf Hf O Hf Hf Hf Hf O Hf O O Hf Hf Hf O O O O O O Hf Hf O O O O O O O Hf O O Hf O O O O O Hf O Hf O O O O O O O Hf O Hf O Hf Hf O O O Hf O Hf Hf O O O Pa O O O O O Pa Pa O O O O O Pa O O O Pa O Pa O Pa Pa O O", "tags": "1110011111001010100011011001101010001010101110000111001010011011011101011112112112111111121112112111212211211121221112212111221212211211211122111111111111111111111111111111", "positions_angstrom": [[10.372, 0.556, 11.235], [3.684, 4.39, 10.602], [8.96, 7.95, 16.461], [3.596, 3.694, 6.662], [5.059, 10.08, 8.482], [8.186, 4.528, 11.987], [9.38, 7.097, 15.155], [7.752, 8.164, 11.792], [2.484, 1.513, 15.472], [10.497, 6.189, 10.938], [6.963, 6.134, 8.25], [6.933, 4.547, 8.54], [9.269, 8.459, 12.329], [4.485, 0.013, 5.272], [1.726, 9.656, 14.112], [4.47, 0.942, 7.786], [3.398, 1.884, 10.17], [0.477, 1.61, 7.929], [4.698, 9.013, 7.334], [1.615, 8.083, 7.121], [1.71, 3.14, 11.705], [10.116, 5.968, 9.396], [4.222, 6.594, 6.615], [7.572, 0.3, 13.584], [8.199, 3.679, 10.628], [10.227, 4.294, 7.272], [6.672, 10.283, 8.649], [6.758, 7.066, 11.15], [1.488, 0.573, 11.389], [5.058, 1.201, 6.269], [8.06, 3.607, 13.282], [3.952, 9.093, 5.871], [9.995, 0.044, 9.747], [4.401, 7.62, 5.334], [2.312, 8.982, 5.912], [0.42, 6.954, 7.049], [9.193, 8.076, 13.879], [8.428, 6.353, 7.547], [4.291, 3.149, 9.678], [5.656, 6.439, 7.358], [10.366, 7.715, 11.4], [4.059, 3.789, 8.21], [2.57, 1.75, 11.595], [2.215, 9.585, 18.96], [7.25, 3.268, 9.437], [4.502, 2.638, 5.818], [7.608, 0.792, 7.75], [0.862, 3.185, 7.746], [8.03, 2.126, 8.621], [4.512, 8.989, 11.37], [9.735, 9.976, 12.269], [2.027, 4.253, 10.595], [9.959, 5.845, 7.788], [2.048, 3.235, 6.646], [5.194, 7.464, 11.391], [10.395, 0.1, 8.183], [6.982, 7.048, 9.566], [1.39, 3.783, 9.173], [3.802, 5.15, 6.014], [3.548, 1.618, 12.849], [6.932, 5.587, 11.793], [8.996, 0.065, 7.321], [2.536, 6.941, 13.838], [2.801, 8.549, 13.646], [0.916, 9.347, 7.922], [1.348, 0.458, 15.029], [5.813, 2.75, 9.977], [4.41, 9.578, 9.866], [6.688, 1.162, 6.434], [1.53, 5.699, 11.088], [2.917, 7.122, 7.53], [1.77, 4.726, 17.488], [2.543, 6.604, 19.501], [0.872, 1.465, 18.535], [0.336, 4.043, 15.471], [6.699, 0.313, 25.728], [4.07, 2.415, 14.612], [5.919, 6.563, 14.111], [8.629, 6.089, 24.088], [9.043, 7.55, 22.052], [8.277, 2.256, 15.609], [9.893, 4.049, 23.347], [1.338, 3.818, 21.094], [7.354, 8.427, 17.619], [4.837, 3.407, 19.859], [0.729, 10.296, 16.373], [9.849, 0.693, 19.701], [5.838, 6.42, 20.799], [0.125, 2.48, 22.302], [5.226, 5.889, 24.598], [6.478, 8.424, 21.69], [5.539, 2.384, 22.842], [9.708, 9.356, 18.62], [3.539, 9.48, 24.556], [2.597, 1.07, 19.704], [10.302, 5.976, 22.779], [7.565, 7.667, 23.382], [1.014, 0.949, 21.141], [6.196, 2.066, 20.97], [3.534, 7.648, 22.262], [6.611, 4.89, 25.572], [6.65, 6.502, 16.893], [0.331, 7.59, 23.852], [5.459, 9.932, 24.538], [2.75, 8.299, 20.547], [4.793, 8.023, 19.754], [7.373, 2.756, 23.638], [6.189, 6.147, 22.802], [8.096, 4.148, 17.323], [4.309, 4.999, 21.113], [1.951, 2.552, 23.473], [7.625, 7.434, 19.393], [2.703, 0.624, 23.3], [6.024, 7.96, 24.708], [6.39, 2.754, 18.62], [9.5, 7.78, 20.094], [0.829, 8.393, 21.154], [6.344, 0.345, 22.92], [4.585, 4.176, 23.574], [3.809, 2.45, 21.571], [3.472, 6.62, 25.1], [2.902, 4.17, 22.444], [8.767, 1.676, 18.227], [8.144, 3.578, 19.394], [8.508, 9.346, 23.999], [9.852, 0.881, 23.443], [2.51, 7.427, 16.692], [8.864, 2.476, 25.677], [10.07, 3.98, 18.738], [1.8, 5.715, 23.065], [4.419, 1.366, 24.124], [8.868, 1.763, 13.62], [7.082, 4.849, 20.441], [8.141, 1.005, 24.558], [9.674, 1.882, 11.769], [10.143, 9.356, 22.759], [8.265, 4.132, 24.773], [9.202, 2.379, 20.772], [5.088, 5.308, 18.803], [3.45, 10.301, 21.475], [2.422, 7.748, 23.856], [1.418, 9.679, 23.604], [1.942, 5.472, 15.685], [1.163, 5.099, 19.429], [5.372, 3.862, 13.733], [5.448, 9.882, 12.298], [9.561, 5.376, 11.965], [4.43, 6.869, 17.641], [4.183, 8.784, 14.464], [5.412, 8.65, 17.048], [8.543, 5.764, 14.886], [2.854, 4.201, 14.257], [0.426, 6.829, 15.478], [0.8, 8.485, 17.404], [5.811, 10.182, 20.591], [4.584, 0.65, 19.231], [3.153, 2.903, 19.051], [7.022, 10.149, 18.824], [5.286, 0.817, 15.17], [4.134, 5.632, 15.838], [6.134, 9.549, 14.317], [7.425, 10.077, 16.2], [5.506, 3.116, 16.176], [9.108, 9.846, 21.015], [4.321, 5.606, 13.424], [3.063, 8.751, 12.039], [10.292, 2.837, 16.901], [10.204, 5.853, 20.746], [6.738, 1.384, 17.031], [6.876, 4.772, 15.678], [0.11, 1.339, 14.475], [0.118, 6.868, 18.548]]}, "structure_after_r2SCAN": {"cell_angstrom": [10.5, 10.5, 31.0], "elements": "Si O O Si Si Si Si O O Si Si O Si O O O O O O Si O O Si O O O O Si O Si O Si O O O O O O Si O O O Si O Si O Si Si O Si O Si Si O O Si O O O O O O O Si O Si O O O O O O O O O O Hf O O O O O O Hf Hf O Hf Hf Hf Hf O Hf O O Hf Hf Hf O O O O O O Hf Hf O O O O O O O Hf O O Hf O O O O O Hf O Hf O O O O O O O Hf O Hf O Hf Hf O O O Hf O Hf Hf O O O Pa O O O O O Pa Pa O O O O O Pa O O O Pa O Pa O Pa Pa O O", "tags": "1110011111001010100011011001101010001010101110000111001010011011011101011112112112111111121112112111212211211121221112212111221212211211211122111111111111111111111111111111", "positions_angstrom": [[10.341, 0.54, 11.272], [3.676, 4.42, 10.592], [8.805, 8.089, 16.465], [3.596, 3.694, 6.662], [5.059, 10.08, 8.482], [8.145, 4.549, 12.005], [9.23, 7.089, 15.253], [7.737, 8.17, 11.825], [2.432, 1.489, 15.63], [10.479, 6.167, 10.938], [6.963, 6.134, 8.25], [6.933, 4.547, 8.54], [9.274, 8.417, 12.35], [4.485, 0.013, 5.272], [1.666, 9.742, 14.143], [4.47, 0.942, 7.786], [3.389, 1.91, 10.211], [0.477, 1.61, 7.929], [4.698, 9.013, 7.334], [1.615, 8.083, 7.121], [1.692, 3.189, 11.718], [10.113, 5.932, 9.396], [4.222, 6.594, 6.615], [7.666, 0.409, 13.572], [8.175, 3.688, 10.649], [10.227, 4.294, 7.272], [6.672, 10.283, 8.649], [6.732, 7.086, 11.169], [1.462, 0.598, 11.378], [5.058, 1.201, 6.269], [7.982, 3.657, 13.301], [3.952, 9.093, 5.871], [9.983, 0.074, 9.753], [4.401, 7.62, 5.334], [2.312, 8.982, 5.912], [0.42, 6.954, 7.049], [9.25, 7.962, 13.881], [8.428, 6.353, 7.547], [4.283, 3.158, 9.688], [5.656, 6.439, 7.358], [10.334, 7.694, 11.364], [4.059, 3.789, 8.21], [2.524, 1.777, 11.619], [1.74, 9.5, 19.165], [7.247, 3.269, 9.442], [4.502, 2.638, 5.818], [7.608, 0.792, 7.75], [0.862, 3.185, 7.746], [8.03, 2.126, 8.621], [4.51, 9.034, 11.368], [9.765, 9.917, 12.282], [2.022, 4.268, 10.582], [9.959, 5.845, 7.788], [2.048, 3.235, 6.646], [5.173, 7.507, 11.4], [10.395, 0.1, 8.183], [6.96, 7.038, 9.579], [1.39, 3.783, 9.173], [3.802, 5.15, 6.014], [3.442, 1.665, 12.912], [6.912, 5.625, 11.829], [8.996, 0.065, 7.321], [2.525, 7.115, 13.976], [2.823, 8.711, 13.726], [0.916, 9.347, 7.922], [1.281, 0.438, 15.176], [5.805, 2.751, 9.97], [4.377, 9.577, 9.848], [6.688, 1.162, 6.434], [1.531, 5.716, 11.09], [2.917, 7.122, 7.53], [1.49, 4.505, 17.739], [1.981, 6.576, 19.704], [0.462, 1.437, 18.748], [0.225, 4.003, 15.637], [6.054, 0.12, 25.919], [3.928, 2.488, 14.695], [5.588, 6.618, 14.142], [7.983, 5.897, 24.279], [8.439, 7.42, 22.216], [8.234, 2.287, 15.725], [9.248, 3.856, 23.537], [0.798, 3.703, 21.175], [7.196, 8.666, 17.72], [4.446, 3.261, 20.006], [0.691, 10.198, 16.496], [9.251, 0.656, 19.794], [5.159, 6.229, 21.093], [-0.519, 2.285, 22.501], [4.581, 5.697, 24.788], [5.887, 8.174, 21.931], [4.892, 2.194, 23.04], [9.321, 9.3, 18.754], [2.894, 9.288, 24.747], [2.19, 0.916, 20.036], [9.643, 5.799, 22.982], [6.92, 7.475, 23.572], [0.331, 0.838, 21.264], [5.637, 1.96, 21.195], [2.943, 7.398, 22.476], [5.966, 4.698, 25.762], [6.369, 6.842, 17.008], [-0.314, 7.398, 24.043], [4.814, 9.739, 24.728], [2.244, 8.231, 20.814], [4.252, 7.864, 20.059], [6.727, 2.563, 23.829], [5.584, 5.894, 23.031], [7.358, 4.225, 17.411], [3.718, 4.752, 21.276], [1.305, 2.36, 23.663], [7.132, 7.771, 19.538], [2.058, 0.432, 23.491], [5.379, 7.767, 24.899], [6.068, 2.685, 18.851], [9.011, 7.699, 20.28], [0.23, 8.33, 21.319], [5.699, 0.152, 23.111], [3.939, 3.984, 23.765], [3.161, 2.223, 21.688], [2.827, 6.428, 25.29], [2.264, 3.973, 22.624], [8.522, 1.869, 18.242], [7.754, 3.709, 19.492], [7.862, 9.154, 24.19], [9.206, 0.688, 23.634], [2.233, 7.298, 17.013], [8.218, 2.284, 25.868], [9.627, 4.1, 18.68], [1.154, 5.523, 23.256], [3.774, 1.174, 24.315], [8.886, 1.915, 13.736], [6.634, 4.891, 20.597], [7.496, 0.812, 24.749], [9.669, 1.86, 11.865], [9.506, 9.193, 22.968], [7.62, 3.939, 24.964], [8.646, 2.368, 20.858], [4.652, 5.327, 19.017], [2.635, 10.111, 21.759], [1.777, 7.556, 24.046], [0.772, 9.487, 23.795], [1.806, 5.438, 15.989], [0.63, 5.109, 19.639], [5.135, 4.013, 13.774], [5.472, 9.973, 12.226], [9.554, 5.354, 11.975], [4.233, 7.056, 17.957], [4.168, 9.065, 14.549], [5.138, 8.875, 17.706], [8.242, 5.85, 15.074], [2.67, 4.311, 14.415], [0.245, 6.738, 15.678], [0.491, 8.418, 17.615], [5.803, 10.007, 20.722], [4.179, 0.168, 19.817], [2.999, 2.456, 19.045], [6.97, 10.502, 18.932], [5.335, 1.042, 14.951], [4.02, 5.678, 16.086], [6.142, 9.759, 14.245], [7.059, 10.129, 16.223], [5.22, 3.153, 16.234], [8.404, 9.812, 21.175], [4.021, 5.649, 13.388], [3.087, 8.826, 12.104], [10.392, 2.774, 17.118], [9.577, 5.718, 20.888], [6.662, 1.674, 17.037], [6.387, 5.086, 15.826], [0.074, 1.361, 14.647], [-0.39, 6.839, 18.704]]}, "run_times": ["melt and quench of 2 cells with the learned potential PET-MAD, 64 runs (172 atoms): 2,159 to 5,336 s each on 4 vCPUs (AMD EPYC, Intel Xeon).", "r²SCAN relaxation, 128 runs (172 atoms): 265 to 5,356 s each on 16 vCPUs (AMD EPYC, Intel Xeon).", "HSE06 single point, 4 runs (172 atoms): 489 to 1,378 s each on 16 vCPUs (AMD EPYC, Intel Xeon)."]}